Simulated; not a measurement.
{"formula": "CaIr2Ga2", "space_group": "I4/mmm", "property": "orbital make-up of the electronic states", "method": {"name": "r²SCAN, with Löwdin's projections of the states", "program": "our DFT code", "known_error": "In our tests on 61 crystals, our DFT code and VASP agreed within 0.05 eV on a centre and 1 point on a share nine times in ten, but another choice of orbitals often changes a share by 10 to 60% of itself, and typically moves a centre by 0.1 eV, or by 0.3 for an early metal's d and 0.7 for a metal's p."}, "notes": ["Our DFT code projects the states on free atoms' orbitals, made orthogonal by Löwdin's method, and our own script averages over energy, so counts and shares are approximate.", "A shell's centre is the mean energy of the middle 80% of its filled states, over all its element's atoms, and its marks are the means around their 10% and 90% points. Its count includes its share of the bonds, so a formally empty shell has one too.", "Energies are from the Fermi level, and states are counted down to −12 eV, or −17 for Ga 4s and Ga 4p. A shell may have gaps between its marks, so its centre is a mean and needn't be a level. Weight in a distant band can pull a mark far out, and the centre too.", "Densities of states are of both spins, and are converged to about 5%, except beside narrow peaks and in dips. Those at the Fermi level are averaged over about 0.1 eV, so beside a steep edge they take in its tail.", "The rest of the states lies in shells that aren't named, such as most elements' outer s, or in no orbital, as between the atoms. Most metals' empty p shells aren't projected on, so their neighbours' counts and shares take in part of that weight.", "The empty d shell of Ca is projected on for the shares, and not for the counts.", "The d shell of Ca is wide enough to take in part of the neighbours' states, so its weight at the Fermi level can be too high.", "These states are calculated without spin–orbit coupling, which would split Ir 5d."], "structure": {"cell": {"a": 4.266, "c": 9.958}, "sites": [["Ca", "2a", 0, 0, 0], ["Ir", "4d", 0, 0.5, 0.25], ["Ga", "4e", 0, 0, 0.3719]], "relaxed_in": "r²SCAN", "starting_structure": "a calculated one from the Alexandria database"}, "values": {"filled_shells": {"Ir 5d": {"electrons_per_atom": 8.2, "centre_eV": -2.49, "lower_mark_eV": -4.7, "upper_mark_eV": -1.0}, "Ga 4s": {"electrons_per_atom": 1.2, "centre_eV": -7.18, "lower_mark_eV": -9.0, "upper_mark_eV": -2.7}, "Ga 4p": {"electrons_per_atom": 2.4, "centre_eV": -3.28, "lower_mark_eV": -6.4, "upper_mark_eV": -0.9}}, "states_at_the_fermi_level_per_eV_per_atom": 0.23, "mean_states_per_eV_per_atom_in_ranges_from_the_fermi_level": {"−1.5 to 0 eV": 0.7, "−0.3 to 0 eV": 0.2, "0 to 0.3 eV": 0.29, "0 to 1.5 eV": 0.35}, "shares_at_the_fermi_level_percent": {"Ga 4p": 44, "Ir 5d": 33, "Ca 3d": 12, "Ga 4s": 5, "the rest": 7}, "states_at_the_fermi_level_per_eV_per_atom_of_its_element": {"Ca 3d": 0.14, "Ir 5d": 0.19, "Ga 4s": 0.027, "Ga 4p": 0.25}}, "ground_state": {"method": "r²SCAN", "program": "our DFT code", "energy_above_hull_meV_per_atom": 0, "magnetic_order": "none"}, "notes_on_the_results": {"notes": ["Within 1.5 eV of the Fermi level the density of states, per eV and atom and averaged over about 0.1 eV, is highest (1.37) at the lower end of that range. Within 1.5 eV of the Fermi level it is lowest (0.20) at −0.25 eV."]}, "run_times": {"this_property": ["Our DFT code, r²SCAN single point with density of states, 2 runs (5 atoms, 9×9×9 k-mesh, 17×17×17 k-mesh for the density of states): 31 to 45 s each on 4 vCPUs (Intel Xeon).", "Of these, the runs added for the analysis of the shells (methods run: r²SCAN) used 3.0 vCPU-minutes.", "Of these, the runs added for the analysis of the Fermi level (methods run: r²SCAN) used 2.1 vCPU-minutes.", "A calculation may also rest on runs that weren't added for it."]}}